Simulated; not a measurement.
{"formula": "Bi2AsP", "space_group": "R3m", "property": "Bader charges", "method": {"name": "r²SCAN+rVV10, with Bader's analysis of the density", "program": "our DFT code", "known_error": "In our tests on over 100 crystals, our DFT code's and VASP's mean charges of an element differed by 0.01 e in the median, and by about 0.3 e at most, in perchlorates, where our DFT code's match a calculation with all the electrons."}, "notes": ["Sites are numbered by element in the order of the structure's list, and are given only where an element's atoms differ by 0.05 e or more.", "A Bader charge is not an oxidation state: in a salt it's usually smaller, and in an alloy it also counts how the atoms share the space.", "Our own script averages the atoms' charges, and gives any maximum of the density on a bond between two like atoms of a non-metal or metalloid to those atoms.", "Electrons between the atoms, as in an electride, count as an atom's unless the density has a maximum there.", "The values leave out spin–orbit coupling."], "structure": {"cell": {"a": 4.026, "c": 24.193}, "sites": [["Bi", "3a", 0, 0, 0], ["Bi", "3a", 0, 0, 0.1705], ["As", "3a", 0, 0, 0.5669], ["P", "3a", 0, 0, 0.3911]], "relaxed_in": "r²SCAN+rVV10", "starting_structure": "a calculated one from the Alexandria database"}, "values": {"mean_charges_e": {"Bi": 0.64, "As": -0.57, "P": -0.71}, "charges_of_unlike_sites_e": {"Bi1": 0.72, "Bi2": 0.57}, "mean_basin_volumes_Å3": {"Bi": 28.6, "As": 27.3, "P": 28.6}}, "ground_state": {"method": "r²SCAN+rVV10", "program": "our DFT code", "energy_above_hull_meV_per_atom": 94, "magnetic_order": "none"}, "notes_on_the_results": {"notes": ["The remaining notes are on the crystal's structure and ground state.", "Spin–orbit coupling takes the ground state's density of states at the Fermi level from 0.10 to 0.14 per eV per atom."]}, "run_times": {"this_property": ["Our DFT code, r²SCAN+rVV10 single point with Bader charges (4 atoms, 2,646 k-points): 26 s on 16 vCPUs (Intel Xeon)."]}}